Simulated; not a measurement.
{"formula": "AuAsF6", "space_group": "Ia-3", "property": "effective masses", "method": {"name": "r²SCAN without spin–orbit coupling or phonons, as the bare bands' conductivity masses, averaged over each edge's carriers at 300 K", "program": "The DFT code and BoltzTraP2 26.3.1"}, "notes": ["The distance to the next band is the least at one k-point, among the states within 0.1 eV of the edge.", "Spin–orbit coupling on its heavy atoms can change the masses markedly.", "Spin–orbit coupling splits a degenerate valence top, and in our tests on nine cubic crystals made the holes' density-of-states mass 1.8 times lighter.", "The remaining notes are on the crystal's structure and ground state.", "With spin–orbit coupling a gap in r²SCAN is usually too narrow, so it needn't be nearer the real one than the gap without."], "caution": "Some of these results are doubtful; see the notes after them.", "values": {"electron_mass_mₑ": 0.5, "electron_density_of_states_mass_mₑ": 0.5, "effective_density_of_conduction_states_at_300_K_per_cm3": 8.9e+18, "conduction_bottom_at": "Γ", "distance_to_the_next_conduction_band_eV": 2.17, "hole_mass_mₑ": 11, "hole_density_of_states_mass_mₑ": 22, "effective_density_of_valence_states_at_300_K_per_cm3": 2.6e+21, "valence_top_at": "Γ", "distance_to_the_next_valence_band_eV": 0.0}, "structure": {"cell": {"a": 9.504}, "sites": [["Au", "8a", 0, 0, 0], ["As", "8b", 0.25, 0.25, 0.25], ["F", "48e", 0.1116, 0.1443, 0.3084]], "relaxed_in": "r²SCAN", "starting_structure": "a calculated one from the Open Quantum Materials Database"}, "ground_state": {"method": "r²SCAN", "program": "dft", "energy_above_hull_meV_per_atom": 63, "magnetic_order": "none"}, "notes_on_the_results": {"notes": ["Three bands meet at the valence top, to within 5 meV.", "The gap of these bands, 1.08 eV, is well under HSE06's with spin–orbit coupling, 2.04, so their edges may be other states than the real ones, or have other shapes.", "The remaining notes are on the crystal's structure and ground state.", "The ground state's band edges weren't searched for again with spin–orbit coupling, so its gap with that may be too wide.", "In our tests on compounds of Rh, Ir, Pd, Pt or Au with oxygen or a halogen, so narrow a gap in r²SCAN was typically 45 to 65% narrower than HSE06's, which may itself be too wide."], "on_the_method": {"known_error": "We have no test on bands as narrow as its holes', whose masses depend strongly on the functional, and whose real carriers often hop as small polarons."}}, "run_times": {"this_property": ["r²SCAN single point with band energies, 2 runs (32 atoms, 3×3×3 k-mesh): 9 s (bands at 2 k-points) and 16 s (bands at 11 k-points) on 4 vCPUs (AMD EPYC).", "r²SCAN single point with band energies, 4 runs (32 atoms, 3×3×3 k-mesh): from 14 s (bands at 74 k-points) to 48 s (bands at 320 k-points) on 16 vCPUs (AMD EPYC), summing to 2.0 min.", "BoltzTraP2, band interpolation and Boltzmann transport (32 atoms, 9 bands, 126 irreducible k-points): 7 s on 4 vCPUs (AMD EPYC).", "Together these used 34 vCPU-minutes."]}}